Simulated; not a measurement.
{"subject": "a clean grain boundary", "material": "MgO (rock salt)", "boundary": "Σ67 (337)[1-10] symmetric tilt boundary", "method": "Plane-wave PAW DFT in our DFT code, at 0 K, without vibrations or spin–orbit coupling. The cell is a periodic bicrystal of 118 atoms, with two equivalent boundaries about 16 Å apart. r²SCAN relaxed its atoms (to 0.01 eV/Å, from a shaken start in place of the program's test for saddles) and its third vector, with the other two held at r²SCAN's bulk lattice. The boundary's energy is the bicrystal's excess over the perfect crystal, on the same k-points in the plane. The work of separation is the energy to part one boundary into two faces in 2 times its repeat, so it has no plastic work and no larger reconstruction. The faces are as the cut leaves them, and may keep part of the boundary. They may also be rough, or rebuild within that repeat as they relax. r²SCAN relaxed the faces on a coarser mesh, and their energy is on one as fine as the bicrystal's. Wherever its k-points in the plane aren't the bicrystal's, the work counts from a further single point of the bicrystal on them. The values in HSE06 and PBEsol are single points on r²SCAN's structures, scaled evenly to each method's own bulk volume. The bicrystal's mesh has 11 k-points (7 in HSE06), a Gaussian smearing of 0.01 eV is extrapolated to none, and the smooth cutoff's middle is 540 eV in r²SCAN, 510 eV in HSE06 and 510 eV in PBEsol. The search for lower electronic states was on for these energies.", "search": "Potentials only proposed the structures. 908 trials, many with annealing, varied the grains' slide and the boundary's number of atoms, in repeats of up to 2 coincidence cells, at the crystal's own composition. Most ran on the learned potential NEP89, and the learned potential PET-MAD ranked the best. The first two searches, which were independent, ended on the same energy. r²SCAN relaxed 4 candidates, and this is the lowest that ended soundly, or the simplest within 0.003 J/m² plus 0.7% of it. The cut is the weakest that the potential found in 530 trials, in the boundary's own repeat and a larger one. It tried flat and wavy cuts, and others from annealing which side each atom goes to, on a fitted count of broken bonds.", "lab_check": "Too few measurements could be compared to pass or fail our energies of oxides' boundaries. The mean error of r²SCAN was 0.83 J/m² for 2 loosely measured polycrystals, MgO and Al₂O₃ (45% of their size). Two or three ordered boundaries stood for each.", "our_tests": "These are of samples from all our crystals. Of 62 boundaries searched again, about three times as long and from other seeds, 4 fell by 3 to 5% in energy and no other by over 1%. In 30, grains 1.7 times as thick changed the energy by 1.3% on average (at most 6.5%), and the excess volume by 0.03 Å (10% of its mean). Relaxing 13 again, with no symmetry and the program's own tolerances and test for saddles, left 12 within 0.5%, while one grain of the other transformed. On six, VASP's r²SCAN was within 3% of our DFT code's in the work of separation, and in the energy within 4%, or 0.003 J/m² for a twin of 0.02.", "doubts": ["Its work of separation is an upper bound, as a larger repeat or a further search may find a weaker cut."], "geometry": {"relation": "The upper grain is the lower one turned by 180° about the boundary's normal.", "disorientation_deg": 60.5, "lower_grain's_directions": {"x": "[1-10]", "y": "[77-6]"}, "r²SCAN_lattice_constants_A": [4.204, 4.204, 4.204], "in_series": ["symmetric tilt about [1-10], at 62.4° (the tilt angle, which is 0° on (001))"]}, "boundary_energy_J_m2": {"r²SCAN": 2.585, "HSE06": 2.502, "PBEsol": 2.431}, "work_of_separation_J_m2": {"r²SCAN": 1.9, "HSE06": 1.69, "PBEsol": 1.77}, "agreement": "The methods agree on the sign of the boundary's energy, and span 6% of r²SCAN's value. The methods agree on the sign of the work of separation, and span 11% of r²SCAN's value.", "r²SCAN_plain_faces": {"about": "r²SCAN relaxed the perfect crystal's slab, 14 Å thick or more and in its smallest repeat, at the flat cut on this plane that the potential found weakest. Where the grains' planes differ, it's the mean of their two slabs. Those faces may be polar, and then lie far above the reconstructed ones that a real crystal would have. The work to those faces is the work of that cleaving less the boundary's energy.", "work_of_cleaving_the_perfect_crystal_J_m2": 6.93, "work_of_separation_to_those_faces_J_m2": 4.34}, "r²SCAN_form": {"about": "A bond joins unlike atoms within 2.63 Å, so any between like atoms go uncounted. An atom is disturbed if its nearest shells, of twelve or more atoms, lie, as a root mean square, over a tenth of the shortest bond from their places in either grain. A hole's radius is the distance from its middle to the nearest nucleus. Counts are for one boundary.", "excess_volume_A3_per_A2": 0.96, "repeat_in_coincidence_cells": 1, "repeat's_area_A2": 36.2, "the_boundary's_plane_is": "no mirror or glide plane", "disturbed_atoms_per_nm2": 55.3, "net_bonds_missing_per_nm2": 19.4, "bonds_cut_in_separation_per_nm2": 23.5, "shortest_distances_A": {"bicrystal": {"Mg–Mg": 2.58, "Mg–O": 1.98, "O–O": 2.61}, "bulk": {"Mg–Mg": 2.97, "Mg–O": 2.1, "O–O": 2.97}}, "roomiest_hole's_radius_A": {"bicrystal": 2.43, "bulk": 1.82}}, "r²SCAN_sites": {"about": "The 12 most disturbed of the boundary's unlike sites, and then the bulk's.", "columns": ["element", "height_over_the_boundary_A", "in_each_repeat", "bonds", "shortest_bond_A", "mean_bond_A", "voronoi_volume_A3", "bader_charge_e"], "rows": [["O", 0.72, 1, 5, 2.07, 2.19, 14.0, -1.73], ["Mg", -0.78, 1, 5, 2.05, 2.17, 13.4, 1.74], ["Mg", 0.79, 1, 5, 2.03, 2.11, 11.8, 1.74], ["O", -0.76, 1, 5, 2.05, 2.11, 11.8, -1.73], ["O", 0.69, 1, 5, 2.05, 2.08, 11.1, -1.72], ["Mg", -0.72, 1, 5, 2.05, 2.06, 10.9, 1.73], ["Mg", 1.63, 1, 5, 1.98, 2.04, 11.2, 1.73], ["O", -1.6, 1, 5, 2.01, 2.04, 11.6, -1.73], ["Mg", 1.85, 1, 5, 2.02, 2.06, 10.7, 1.73], ["O", -1.87, 1, 5, 2.02, 2.04, 10.4, -1.73], ["Mg", -1.72, 1, 5, 1.98, 2.05, 10.5, 1.73], ["O", 1.74, 1, 5, 1.98, 2.03, 10.2, -1.73], ["Mg", "bulk", null, 6, 2.1, 2.1, 9.3, 1.74], ["O", "bulk", null, 6, 2.1, 2.1, 9.3, -1.74]]}, "band_edges_eV": {"about": "The bicrystal's levels are of its sampled k-points alone, which can miss their extremes by tenths of an eV, and a level within about 0.05 eV of an edge can't be told from it. The grains' edges are the perfect crystal's, aligned by the potentials at the atoms in their middles, and where the grains differ, the edge nearer to midgap is taken, and their offset alone narrows the cell's gap. A level beyond its edge, or a gap wider than the crystal's, comes from that sampling or the thin grains, and means only that no level was found in the gap there.", "r²SCAN": {"gap": 3.77, "the_perfect_crystal's_gap": 5.69, "highest_filled_level_over_the_valence_edge": 0.21, "lowest_empty_level_over_the_conduction_edge": -1.4, "upper_grain's_edges_over_the_lower's": 0.31}, "HSE06": {"gap": 4.74, "the_perfect_crystal's_gap": 6.55, "highest_filled_level_over_the_valence_edge": 0.15, "lowest_empty_level_over_the_conduction_edge": -1.35, "upper_grain's_edges_over_the_lower's": 0.31}, "PBEsol": {"gap": 3.08, "the_perfect_crystal's_gap": 4.62, "highest_filled_level_over_the_valence_edge": 0.19, "lowest_empty_level_over_the_conduction_edge": -1.07, "upper_grain's_edges_over_the_lower's": 0.29}}, "r²SCAN_other_forms": [{"repeat_in_coincidence_cells": 1, "boundary_energy_J_m2": 2.627, "excess_volume_A3_per_A2": 1.38}, {"repeat_in_coincidence_cells": 1, "boundary_energy_J_m2": 2.644, "excess_volume_A3_per_A2": 1.03}], "r²SCAN_structure": {"about": "The relaxed bicrystal, in Cartesian Å. One boundary lies at z = 16.11, and the other at about 0.", "cell": [[2.973, 0.0, 0.0], [1.486, 12.166, 0.0], [0.0, 0.155, 32.216]], "atoms": ["Mg 2.97 8.19 0.72", "O 2.97 4.56 0.76", "Mg 2.97 1.12 0.78", "O 1.49 9.34 1.59", "Mg 1.49 5.60 1.72", "O 1.49 2.01 1.87", "Mg 2.97 10.52 2.29", "O 2.97 6.93 2.34", "Mg 2.97 3.27 2.50", "O 1.49 11.82 2.82", "Mg 1.49 8.20 3.25", "O 1.49 4.56 3.41", "Mg 1.49 0.94 3.58", "O 2.97 9.45 4.05", "Mg 2.97 5.80 4.22", "O 2.97 2.19 4.42", "Mg 1.49 10.73 4.76", "O 1.49 7.08 4.97", "Mg 1.49 3.43 5.17", "O 2.97 11.99 5.47", "Mg 2.97 8.36 5.79", "O 2.97 4.72 5.98", "Mg 2.97 1.10 6.21", "O 1.49 9.63 6.56", "Mg 1.49 5.98 6.77", "O 1.49 2.36 6.99", "Mg 2.97 10.90 7.31", "O 2.97 7.26 7.55", "Mg 2.97 3.62 7.76", "O 1.49 12.17 8.05", "Mg 1.49 8.54 8.35", "O 1.49 4.90 8.55", "Mg 1.49 1.26 8.79", "O 2.97 9.81 9.11", "Mg 2.97 6.18 9.33", "O 2.97 2.54 9.55", "Mg 1.49 11.07 9.89", "O 1.49 7.44 10.12", "Mg 1.49 3.80 10.31", "O 1.49 0.18 10.64", "Mg 2.97 8.74 10.93", "O 2.97 5.09 11.13", "Mg 2.97 1.43 11.34", "O 1.49 9.98 11.68", "Mg 1.49 6.37 11.88", "O 1.49 2.72 12.06", "Mg 2.97 11.22 12.52", "O 2.97 7.61 12.69", "Mg 2.97 3.97 12.86", "O 2.97 0.34 13.28", "Mg 1.49 8.89 13.60", "O 1.49 5.24 13.76", "Mg 1.49 1.65 13.82", "O 2.97 10.15 14.23", "Mg 2.97 6.57 14.39", "O 2.97 2.82 14.51", "Mg 1.49 11.05 15.33", "O 1.49 7.61 15.34", "Mg 1.49 3.98 15.38", "O 2.97 4.08 16.80", "O 2.97 11.15 16.83", "Mg 2.97 7.58 16.90", "Mg 1.49 2.94 17.74", "O 1.49 6.57 17.85", "Mg 1.49 10.26 17.96", "O 2.97 1.71 18.36", "Mg 2.97 5.31 18.47", "O 2.97 8.95 18.59", "Mg 1.49 0.46 18.92", "O 1.49 4.06 19.38", "Mg 1.49 7.66 19.51", "O 1.49 11.32 19.68", "Mg 2.97 2.79 20.15", "O 2.97 6.44 20.34", "Mg 2.97 10.06 20.51", "O 1.49 1.51 20.87", "Mg 1.49 5.17 21.10", "O 1.49 8.81 21.26", "Mg 2.97 0.26 21.58", "O 2.97 3.88 21.91", "Mg 2.97 7.52 22.08", "O 2.97 11.15 22.31", "Mg 1.49 2.62 22.67", "O 1.49 6.26 22.88", "Mg 1.49 9.89 23.09", "O 2.97 1.34 23.42", "Mg 2.97 4.98 23.67", "O 2.97 8.62 23.85", "Mg 2.97 12.24 24.16", "O 1.49 3.70 24.47", "Mg 1.49 7.34 24.65", "O 1.49 10.98 24.89", "Mg 2.97 2.44 25.23", "O 2.97 6.06 25.43", "Mg 2.97 9.70 25.65", "O 1.49 1.17 26.01", "Mg 1.49 4.80 26.24", "O 1.49 8.44 26.41", "Mg 1.49 12.06 26.74", "O 2.97 3.51 27.06", "Mg 2.97 7.15 27.22", "O 2.97 10.81 27.45", "Mg 1.49 2.26 27.81", "O 1.49 5.89 27.98", "Mg 1.49 9.53 28.17", "O 2.97 1.00 28.64", "Mg 2.97 4.66 28.81", "O 2.97 8.26 28.94", "Mg 2.97 11.86 29.39", "O 1.49 3.37 29.73", "Mg 1.49 7.01 29.84", "O 1.49 10.61 29.96", "Mg 2.97 2.06 30.36", "O 2.97 5.75 30.47", "Mg 2.97 9.38 30.58", "Mg 1.49 4.74 31.42", "O 1.49 1.17 31.49", "O 1.49 8.24 31.52"]}, "run_times": ["search for the boundary's low forms, on the learned potential NEP89 (in LAMMPS) and the learned potential PET-MAD, 2 runs: 1,232 to 1,384 s each on 16 vCPUs (AMD EPYC).", "r²SCAN relaxation of the bulk, in our DFT code (2 atoms): 5 s on 16 vCPUs (AMD EPYC).", "r²SCAN relaxation of one form of the boundary, with single points of it and of the perfect crystal, in our DFT code, 3 runs (116 to 118 atoms): 77 to 249 s each on 16 vCPUs (AMD EPYC, Intel Xeon).", "r²SCAN relaxation of one form of the boundary, with single points of it and of the perfect crystal, in our DFT code (228 atoms): 302 s on 32 vCPUs (Intel Xeon).", "r²SCAN single points of the bicrystal and the perfect crystal, in our DFT code (118 atoms): 122 s on 16 vCPUs (AMD EPYC).", "search for the weakest cut, on the learned potential PET-MAD, 2 runs (118 to 236 atoms): 151 to 174 s each on 16 vCPUs (AMD EPYC).", "r²SCAN relaxation and single point of the cleaved cell, in our DFT code, 2 runs (118 atoms): 4,283 to 14,015 s each on 16 vCPUs (Intel Xeon).", "r²SCAN relaxation and single point of the cleaved cell, in our DFT code, 6 runs (56 to 472 atoms): 23 to 58 s each on one H100.", "search for the weakest cut, which found no neutral one: 25 s on 16 vCPUs (AMD EPYC).", "search for the weakest cut, by annealing on broken bonds and then on the learned potential PET-MAD (236 atoms): 925 s on 16 vCPUs (AMD EPYC).", "r²SCAN single point of the bicrystal, on the k-points of its wider cleaved cell, in our DFT code (118 atoms): 14 s on one H100.", "HSE06 relaxation of the bulk, in our DFT code (2 atoms): 25 s on 16 vCPUs (AMD EPYC).", "HSE06 single points of the bicrystal and the perfect crystal, in our DFT code (118 atoms): 51 s on one H100.", "HSE06 single point of the cleaved cell, in our DFT code (236 atoms): 83 s on one H100.", "HSE06 single point of the bicrystal, on the k-points of its wider cleaved cell, in our DFT code (118 atoms): 38 s on one H100.", "PBEsol relaxation of the bulk, in our DFT code (2 atoms): 5 s on 16 vCPUs (AMD EPYC).", "PBEsol single points of the bicrystal and the perfect crystal, in our DFT code (118 atoms): 14 s on one H100.", "PBEsol single point of the cleaved cell, in our DFT code (236 atoms): 16 s on one H100.", "PBEsol single point of the bicrystal, on the k-points of its wider cleaved cell, in our DFT code (118 atoms): 11 s on one H100.", "r²SCAN single points of the bicrystal and the perfect crystal, in our DFT code, 2 runs (116 to 118 atoms): 12 s each on one H100.", "search for the perfect crystal's weakest flat cut, on the learned potential PET-MAD (56 atoms): 34 s on 8 vCPUs (Intel Xeon).", "search for the weakest cut, on the learned potential PET-MAD (472 atoms): 296 s on 32 vCPUs (AMD EPYC)."]}